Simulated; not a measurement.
{"material": "amorphous B₄₈N₃₉C₈H₅ at 3.013 g/cm³", "nominal_atomic_percent": {"B": 48.0, "C": 8.0, "H": 5.0, "N": 39.0}, "how_its_cells_were_made": "Learned potentials (NEPs) cooled 6 melts of about 103 atoms (starting temperature 4000 K) at 8.8 to 140 K/ps, at the stated density. Of several coolings of each, the amorphous one of lowest energy was annealed by the learned potential PET-MAD. The amorphous ones were 6 from NEP89. VASP, in r²SCAN+rVV10 without spin, then relaxed each glass's atoms at 0 K. Springs hindered gas molecules from forming while it was hot. The density is an input. So fast a quench leaves far more dangling bonds than a real film has, and the composition may really crystallise or unmix.", "cells": 6, "density": {"method": "It's an input.", "g_per_cm3": 3.01}, "pressure": {"method": "The static pressure at that density, in r²SCAN+rVV10 by our DFT code.", "known_error": "It was within 1.5 GPa of VASP's in 19 films. It depends on the quench, and isn't a prediction of a deposited film's stress.", "caution": "Some of these results are doubtful; see the notes after them.", "gpa": 11.6, "notes_on_the_results": {"caution": ["At this density the quenched network is strongly compressed, so the values below aren't those of a film that is free of stress."]}}, "thermal_conductivity": {"method": "Calculated by the harmonic theory of Allen and Feldman, in r²SCAN+rVV10 without spin, by our plane-wave PAW DFT code. That relaxed each cell's atoms again at its volume, to 0.003 eV/Å, and found its force constants by perturbation theory, at 500 eV and the k-point (¼, ¼, ¼). They were interpolated to 4×4×4 wavevectors, with the long-ranged forces of the Born charges. A mode's diffusivity sums its couplings to the others by the heat flux, and we gave that sum's delta function a Gaussian's standard deviation of 2.5 to 2.7 meV, which is four spacings of the lower half of the modes. The modes have Bose–Einstein statistics, and the structure is frozen at every temperature. Anharmonicity, the long free paths of sound waves, any electrons' heat and a film's interfaces are left out.", "known_error": "It failed its check, and can read far too low. For 17 films of silicon nitride, silicon and carbon at room temperature, it gave a median 0.7 of the measured value, and 0.4 to 1.0 for eight in ten. It told them apart no better than one constant does. Hydrogenated silicon came out at a third of the measured value, and a bulk diamond-like carbon at under a tenth. Three carbon films read 0.8 to 1.5 at room temperature, and 0.4 to 0.9 at 100 K.", "numerical_tests": "In tests on ten networks' cells, more k-points moved the value at 300 K by 1% or less, and the Born charges' forces by up to 3%. Twice the atoms raised silicon's by 11%. VASP's force constants, with our own sum, agreed within about 1% in one cell.", "cautions": ["Some of these results are doubtful; see the notes after them."], "at_300_k_w_per_m_k": 2.11, "its_standard_error_over_the_cells": 0.03, "by_cell_at_300_k_w_per_m_k": {"1": 2.17, "2": 2.02, "3": 2.1, "4": 2.21, "5": 2.09, "6": 2.06}, "thermal_diffusivity_at_300_k_mm2_per_s": 0.88, "by_temperature_w_per_m_k": {"100 K": 0.454, "150 K": 0.89, "200 K": 1.34, "250 K": 1.76, "300 K": 2.11, "400 K": 2.64, "500 K": 2.98, "600 K": 3.21}, "notes_on_the_results": {"cautions": ["In cells 1 and 6, halving or doubling the Gaussian changes the value at 300 K by 13%.", "In every cell, halving or doubling the Gaussian changes the value at 100 K by 30 to 42%."]}}, "minimum_thermal_conductivity": {"method": "Cahill and Pohl's formula, for comparison, with the speeds of sound from Voigt's averages of VASP's r²SCAN+rVV10 elastic constants. For those a learned potential proposed how the ions follow a strain.", "known_error": "For 17 films, the value at 300 K was a median 0.75 of the measured one, and 0.55 to 1.5 for eight in ten. It told them apart no better than one constant does.", "longitudinal_and_transverse_speeds_km_per_s": [14.0, 8.5], "at_300_k_w_per_m_k": 1.9, "at_high_temperature_w_per_m_k": 5.0}, "thermodynamics": {"method": "Our harmonic sums over the same r²SCAN+rVV10 modes of our DFT code, at constant volume.", "known_error": "They weren't checked against measurements. They leave out anharmonicity, expansion, the glass transition and the configurational entropy.", "heat_capacity_j_per_g_k": {"100 K": 0.0899, "150 K": 0.234, "200 K": 0.416, "250 K": 0.609, "300 K": 0.796, "400 K": 1.11, "500 K": 1.35, "600 K": 1.52}, "vibrational_entropy_at_300_k_j_per_k_and_mole_of_atoms": 4.97, "zero_point_energy_mev_per_atom": 158.0}, "vibrations": {"method": "Our sums over the same harmonic r²SCAN+rVV10 modes and Allen–Feldman diffusivities of our DFT code, with the cells pooled. A participation ratio is 1 where all atoms share a mode's energy equally.", "known_error": "They weren't checked against measurements. In four cells of various glasses, VASP's wavenumbers agreed within about 5 cm⁻¹ (root mean square). So small a cell describes the lowest band poorly, and overstates a localised mode's participation ratio.", "columns": ["per cent of the modes", "their mean diffusivity in mm²/s", "per cent of the conductivity at 300 K", "their mean participation ratio at Γ", "per cent of the infrared intensity at Γ, by the Born charges of every cell"], "by_wavenumber_per_cm": {"0 to 200": [1.5, 3.027, 13.4, 0.16, 0.9], "200 to 400": [9.6, 1.183, 28.8, 0.4, 2.3], "400 to 600": [17.5, 0.87, 29.3, 0.51, 4.6], "600 to 800": [20.3, 0.726, 19.3, 0.5, 9.0], "800 to 1000": [18.5, 0.437, 6.5, 0.4, 20.0], "1000 to 1200": [17.1, 0.276, 2.2, 0.35, 31.5], "1200 to 1400": [10.7, 0.179, 0.5, 0.2, 19.8], "1400 to 1600": [2.9, 0.073, 0.0, 0.05, 7.3], "1600 to 1800": [0.3, 0.004, 0.0, 0.02, 0.4], "1800 to 2000": [0.1, 0.017, 0.0, 0.01, 0.3], "2000 to 2200": [0.1, 0.004, 0.0, 0.01, 0.3], "2200 to 2400": [0.2, 0.005, 0.0, 0.01, 0.7], "2400 to 2600": [0.1, 0.001, 0.0, 0.01, 0.1], "2600 to 2800": [0.3, 0.001, 0.0, 0.01, 0.8], "2800 to 3000": [0.1, 0.005, 0.0, 0.01, 0.4], "3000 to 3200": [0.3, 0.003, 0.0, 0.01, 1.0], "3200 to 3400": [0.3, 0.001, 0.0, 0.01, 0.5], "3400 to 3600": [0.2, 0.0, 0.0, 0.01, 0.1], "3600 to 3800": [0.1, 0.001, 0.0, 0.01, 0.1]}}, "dielectric_response": {"method": "Perturbation theory in r²SCAN+rVV10 by our DFT code, on a shifted 2×2×2 mesh, with the ions' part from the harmonic modes at Γ. One soft mode can dominate that part in a cell, so these are medians over every cell.", "known_error": "These weren't checked against measurements, and defect levels in a quenched cell's gap can inflate them. In 16 cells the electronic constant was a median 7% above that of a method in VASP, and the static one 11%.", "electronic_dielectric_constant": 5.77, "static_dielectric_constant": 10.5, "mean_born_charges_e": {"B": 1.89, "C": -0.92, "H": 0.11, "N": -2.13}}, "run_times": ["r²SCAN+rVV10 relaxation, perturbation theory with a field and Allen–Feldman sums in our DFT code, 6 runs (102 to 106 atoms): 336 to 404 s each on 16 vCPUs (AMD EPYC)."]}